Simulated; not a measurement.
{"formula": "Ni5Pt2Sb", "space_group": "Fmmm", "property": "relaxed structure and formation energy", "method": {"name": "r²SCAN", "program": "dft", "known_error": "On magnetic metals in our tests, it missed measured formation enthalpies by 0.08 eV per atom and volumes by 2% on average. Its competing phases and elements may have used any of our builds. Put on one zero, their energies agreed within 0.13 meV per atom in nine of ten, but about one magnetic run in fifty ended in another state."}, "notes": ["A learned potential took the relaxation's first steps, and DFT finished it. No distortion of lower symmetry was looked for, except any that an order of spins or orbitals brings, so the crystal may be unstable against one.", "The values with spin–orbit coupling rest on a further run, with no atom moved and the spins started along c. All the others leave it out.", "The hull is built from a list of measured and predicted phases of these elements, in the same method. Most of those were relaxed by a learned potential and then loosely by DFT, which in a few left the potential's cell as it was.", "In our tests the cohesive energies of 22 transition metals missed by 0.4 eV per atom on average, and a compound carries its elements' errors in proportion.", "The states at the Fermi level are averaged over about 0.1 eV.", "A label such as Ni1 counts that element's sites, in the structure's order.", "The formation energy is relative to ferromagnetic fcc Ni, fcc Pt and rhombohedral Sb.", "Our list of phases has no other structure of this formula, so none was compared.", "r²SCAN can give a metal moments that are too large, or that the real one lacks, and can choose the wrong order."], "caution": "Some of these results are doubtful; see the notes after them.", "values": {"formation_energy_eV_per_atom": -0.088, "energy_above_hull_meV_per_atom": 79, "cohesive_energy_eV_per_atom": 4.73, "band_gap_eV": 0.0, "states_at_fermi_level_per_eV_per_atom": 1.16, "unenhanced_sommerfeld_coefficient_mJ_per_K2_per_mol_of_atoms": 2.73, "density_g_per_cm3": 12.95, "volume_Å3_per_atom": 12.91, "magnetic_order": "ferromagnetic", "kind_of_order_is_decided_in_this_method": false, "net_moment_μB_per_formula_unit": 2.68, "formation_energy_with_spin_orbit_eV_per_atom": -0.081, "band_gap_with_spin_orbit_eV": 0.0, "states_at_fermi_level_with_spin_orbit_per_eV_per_atom": 1.18, "dimensions_of_bonding": 3, "is_polar": false, "nearest_neighbours_Å": {"Ni–Pt": 2.59, "Ni–Ni": 2.6, "Ni–Sb": 2.6}, "neighbours": {"Ni1": "8 Ni at 2.60 Å, 2 Pt at 2.60 Å and 2 Sb at 2.65 Å [cuboctahedron]", "Ni2": "4 Pt (2 at 2.59 and 2 at 2.68 Å), 2 Sb at 2.60 Å and 6 Ni at 2.60 to 2.76 Å [cuboctahedron]", "Pt": "9 Ni (4 at 2.59, 1 at 2.60 and 4 at 2.68 Å), 2 Pt at 2.65 Å and 1 Sb at 2.79 Å [cuboctahedron]", "Sb": "10 Ni (8 at 2.60 and 2 at 2.65 Å) and 2 Pt at 2.79 Å [cuboctahedron]"}, "lowest_mixture_of_other_formulas": [{"formula": "Ni3Pt", "space_group": "Pm-3m", "share_of_atoms": 0.75, "formation_energy_eV_per_atom": -0.09, "structure_is_from": "the Materials Project"}, {"formula": "PtSb2", "space_group": "Pa-3", "share_of_atoms": 0.188, "formation_energy_eV_per_atom": -0.53, "structure_is_from": "the Materials Project"}, {"formula": "Ni", "share_of_atoms": 0.062}], "energy_above_that_mixture_meV_per_atom": 79}, "structure": {"cell": {"a": 5.296, "b": 7.236, "c": 10.776}, "sites": [["Ni", "4a", 0, 0, 0], ["Ni", "16j", 0.25, 0.25, 0.1219], ["Pt", "8i", 0, 0, 0.2415], ["Sb", "4b", 0, 0, 0.5]], "relaxed_in": "r²SCAN", "before_relaxation": {"source": "a calculated one from the Alexandria database", "space_group": "Fmmm", "cell": {"a": 5.347, "b": 7.255, "c": 10.895}, "sites": [["Ni", "4a", 0, 0, 0], ["Ni", "16j", 0.25, 0.25, 0.1224], ["Pt", "8i", 0, 0, 0.2422], ["Sb", "4b", 0, 0, 0.5]]}}, "notes_on_the_results": {"notes": ["The relaxed crystal is itself among the listed phases, one from Alexandria.", "The magnetic order is undecided, since the lowest states are too close to rank with confidence."]}, "run_times": {"relaxation_and_ground_state": ["The learned potential PET-OMat, first guess at the structure, which DFT may not use (8 atoms): 9 s on 4 vCPUs (AMD EPYC).", "r²SCAN single point, 7 runs (8 atoms): from 12 s (432 k-points, light settings) to 41 s (432 k-points, spin-polarised, light settings) on 4 vCPUs (AMD EPYC), summing to 3.0 min.", "r²SCAN single point, 14 runs (spin-polarised): from 12 s (16 atoms, 216 k-points, light settings) to 37 s (16 atoms, 540 k-points) on 16 vCPUs (AMD EPYC), summing to 4.7 min.", "r²SCAN relaxation, 5 runs (spin-polarised): from 17 s (8 atoms, 384 k-points, 7 steps) to 61 s (16 atoms, 540 k-points, 4 steps) on 16 vCPUs (AMD EPYC), summing to 2.8 min.", "r²SCAN single point with band energies (8 atoms, 1,080 k-points, bands at 332 k-points, spin-polarised): 33 s on 16 vCPUs (AMD EPYC).", "r²SCAN single point with density of states (8 atoms, 189 k-points, 1,512-point k-mesh for the density of states, spin-polarised): 23 s on 16 vCPUs (AMD EPYC).", "r²SCAN+SOC single point with density of states (8 atoms, 189 k-points, 1,512-point k-mesh for the density of states): 42 s on 16 vCPUs (AMD EPYC).", "Together these used 2.7 vCPU-hours."]}}